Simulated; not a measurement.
{"formula": "SrWO4", "space_group": "I4_1/a", "property": "dielectric response", "method": {"name": "r²SCAN perturbation theory, at 0 K", "program": "dft", "known_error": "In our tests against measurements, in r²SCAN, electronic permittivities under 5, in transition metals' compounds, were typically 10% off (4 crystals), and static ones under 20 were 4% off (85, mostly measured at room temperature)."}, "notes": ["The indices and the reflectance, at normal incidence, hold well below the gap and above the vibrations, and the polarisability is by Clausius and Mossotti's relation. A single permittivity is a mean over directions, and the single index and the reflectance follow from the mean electronic permittivity. The principal indices are listed lowest first, and the birefringence is their spread.", "Tensors have x along a and y in the plane of a and b, and a Born tensor is that of the atom at its site's listed position, with a row for each direction of the field.", "The listed frequencies are harmonic, at Γ and transverse, with each degenerate set given once. Stability away from Γ wasn't calculated.", "The values leave out spin–orbit coupling.", "The remaining notes are on the crystal's structure and ground state.", "In a wide-gap oxide of Ti, V, Nb, Ta, Mo or W, the gap in r²SCAN is typically 0 to 15% below the measured edge of absorption, by our tests."], "structure": {"origin_choice": 2, "cell": {"a": 5.431, "c": 11.936}, "sites": [["Sr", "4a", 0, 0.25, 0.125], ["W", "4b", 0, 0.25, 0.625], ["O", "16f", 0.1411, 0.015, 0.7076]], "relaxed_in": "r²SCAN", "starting_structure": "a calculated one from the Materials Project"}, "values": {"static_permittivity": 8.67, "electronic_permittivity": 3.34, "ionic_permittivity": 5.32, "refractive_index": 1.83, "principal_refractive_indices": [1.826, 1.826, 1.834], "birefringence": 0.009, "reflectance_below_the_gap": 0.086, "electronic_polarisability_Å3_per_formula_unit": 9.21, "static_permittivity_tensor": [[9.19, 0, 0], [0, 9.19, 0], [0, 0, 7.62]], "electronic_permittivity_tensor": [[3.33, 0, 0], [0, 3.33, 0], [0, 0, 3.36]], "born_charges_e": [{"site": "Sr", "mean": 2.82, "tensor": [[2.89, -0.13, 0], [0.13, 2.89, 0], [0, 0, 2.7]]}, {"site": "W", "mean": 4.25, "tensor": [[4.14, 0.19, 0], [-0.19, 4.14, 0], [0, 0, 4.47]]}, {"site": "O", "mean": -1.77, "tensor": [[-1.47, 0.66, -0.55], [0.7, -2.04, 0.74], [-0.46, 0.83, -1.79]]}], "infrared_active_frequencies_cm-1": [134, 142, 153, 252, 306, 408, 800, 808], "permittivity_that_each_adds": [2.07, 0.52, 0.81, 0.58, 0.5, 0.05, 0.27, 0.53], "other_optical_frequencies_cm-1": [75, 103, 133, 164, 195, 240, 241, 335, 335, 374, 380, 412, 802, 840, 931, 933], "highest_polar_longitudinal_frequency_cm-1": 904}, "measured": ["The measured highest Raman-active phonon that isn't an LO mode is 921 cm⁻¹, by Raman scattering, on a single crystal (Frank et al., Crystals, 2019).", "The measured static permittivity is 8.6, by microwave measurement, on a dense ceramic (Cheng et al., Journal of Alloys and Compounds, 2013).", "A measured frequency includes anharmonicity, which a harmonic one leaves out, and a mode that the measurement doesn't see can lie higher.", "A static permittivity can change greatly with temperature where a phonon is soft.", "Measured: highest zone-centre phonon 921 cm⁻¹ (room-temperature Raman scattering).", "Measured: refractive index 1.8618 (at 589 nm, in the basal plane).", "Measured: refractive index 1.8765 (scheelite, single crystal, at 808 nm, in the basal plane, minimum deviation prism).", "Measured: static permittivity 7.9 (ceramic, microwave frequency)."], "ground_state": {"method": "r²SCAN", "program": "dft", "energy_above_hull_meV_per_atom": 0, "magnetic_order": "none"}, "notes_on_the_results": {"notes": ["Of the 5.32 that the ions add to the mean permittivity, 2.07 comes from the vibration at 134 cm⁻¹ (kinetic energy 75% O and 24% Sr), 0.81 from that at 153 cm⁻¹ (50% Sr, 28% O and 22% W) and 0.58 from that at 252 cm⁻¹ (90% O). The polar vibrations' mean frequency, weighted by what each adds and taken over inverse squares, is 166 cm⁻¹.", "The lowest optical vibration's kinetic energy is 79% W and 14% O, and the highest one's 100% O.", "The structure's symmetry forbids piezoelectricity."]}, "run_times": {"this_property": ["r²SCAN DFPT Γ-point phonons, permittivity and Born charges with their ground state (12 atoms, 75 k-points): 3.2 min on 16 vCPUs (AMD EPYC)."]}}